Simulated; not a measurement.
{"formula": "RbLiPb2Br6", "space_group": "R3", "property": "spin–orbit splittings at the band edges", "method": {"name": "r²SCAN with spin–orbit coupling", "program": "dft", "known_error": "In our tests on 11 semiconductors with no atom heavier than tellurium, r²SCAN's split-off energies were typically 5% under the measured ones (in Carrier and Wei, arXiv:cond-mat/0403409), while its gaps are usually too narrow, and its spin splittings have had only one test against measurement (Sakano et al., arXiv:1205.3005)."}, "notes": ["The bands, and so the gap, were made self-consistent with spin–orbit coupling, with no atom moved.", "Coordinates of k are in the reciprocal axes of the conventional cell.", "The remaining notes are on the crystal's structure and ground state.", "Without spin–orbit coupling, the gap in r²SCAN+rVV10 of a halide of Tl or Pb is typically about 10% too narrow.", "With spin–orbit coupling a gap in r²SCAN+rVV10 is usually too narrow, so it needn't be nearer the real one than the gap without."], "structure": {"cell": {"a": 7.63, "c": 20.463}, "sites": [["Rb", "3a", 0, 0, 0], ["Li", "3a", 0, 0, 0.4757], ["Pb", "3a", 0, 0, 0.2822], ["Pb", "3a", 0, 0, 0.7984], ["Br", "9b", 0.0115, 0.3567, 0.2157], ["Br", "9b", 0.0279, 0.6118, 0.0548]], "relaxed_in": "r²SCAN+rVV10", "starting_structure": "a calculated one from the Alexandria database"}, "values": {"r²SCAN_gap_without_the_coupling_eV": 3.15, "r²SCAN_gap_with_the_coupling_eV": 2.14, "valence_top_at": "near k = (0.02, 0, 0.02)", "conduction_bottom_at": "near k = (0, 0, 0.37)", "valence_spin_splitting_meV": 12, "valence_spin_splitting_coefficient_α_eV_Å": 0.29, "conduction_spin_splitting_meV": 340, "conduction_spin_splitting_coefficient_α_eV_Å": 1.6}, "ground_state": {"method": "r²SCAN+rVV10", "program": "dft", "energy_above_hull_meV_per_atom": 78, "magnetic_order": "none"}, "notes_on_the_results": {"notes": ["Without the coupling, neither edge is a threefold level that lies clear of the other bands, so no split-off energy is given.", "Spins at the valence edge: the band's two branches lie 12 meV apart. The edge lies 0.021 Å⁻¹ from Γ, where time reversal makes them meet, and 3.2 meV higher than the band there. Near Γ they part by 2αk, with a linear coefficient α of 0.29 eV Å across [0 0 1] and 0.10 along it. The spins mix Rashba's pattern with a radial one. Their component along any one axis makes up at most 47% of their squared length, with each direction of k weighted by its splitting squared. Rashba's pattern makes up 49% of the spins' squared length, with the same weights.", "Spins at the conduction edge: the band's two branches lie 342 meV apart. The edge lies 0.115 Å⁻¹ from Γ, where time reversal makes them meet, and 93 meV lower than the band there. Near Γ they part by 2αk, with a linear coefficient α of 1.61 eV Å along [0 0 1] and 0.96 across it. The spins mix Rashba's pattern with a radial one. Their component along any one axis makes up at most 74% of their squared length, with each direction of k weighted by its splitting squared. But the spin–orbit field that splits the branches keeps less to one axis than the spins do, since they follow it more fully along some axes than along others. The field's share, which is the largest α² over the sum of α² along α's three principal axes, is 58%, and counts as the overall share. Rashba's pattern makes up 24% of the spins' squared length, with the same weights."]}, "run_times": {"this_property": ["r²SCAN single point, 2 runs (10 atoms): 8 s (3×3×3 k-mesh) and 15 s (5×5×5 k-mesh) on 4 vCPUs (Intel Xeon).", "r²SCAN single point with band energies, 4 runs (10 atoms, 3×3×3 k-mesh): from 11 s (bands at 4 k-points) to 31 s (bands at 51 k-points) on 4 vCPUs (Intel Xeon), summing to 82 s.", "r²SCAN+SOC single point with band energies (10 atoms, 3×3×3 k-mesh, with a search for the band edges over many further k-points): 37 s on 16 vCPUs (Intel Xeon).", "Together these used 17 vCPU-minutes."]}}